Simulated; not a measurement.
{"formula": "CuInPoSe", "space_group": "I2_12_12_1", "property": "optical response and colour of a metal", "method": {"name": "r²SCAN+rVV10", "program": "dft", "known_error": "In our tests on 21 metals, its reflectance near 633 nm missed the measured one by 4 percentage points in the median, but by 19 to 28 in copper, TiN and AuAl₂, and in an earlier test by 38 in VN."}, "notes": ["The spectrum is that of independent particles, without local fields or spin–orbit coupling. The free electrons' damping isn't calculated, but taken as 0.1 eV. The transitions between bands are smeared by 0.1 eV, and their lifetimes, which would smooth peaks and dips, are left out.", "A reflectance is a flat surface's at normal incidence, and the colour is that of its mirror reflection in daylight. They and ε are means over polarisations. The film is free-standing and has that mean ε, and the sunlight is AM1.5G. The sphere is far smaller than the wavelength, and a value for a range is a mean over photon energy. The dip is the lowest clear local minimum from 390 to 750 nm, and its place is only rough.", "r²SCAN+rVV10 puts the filled d bands of Cu too high, so any transitions from them begin too low, in a true metal by some tenths of an eV.", "The remaining notes are on the crystal's structure and ground state.", "Nearly all the compounds of Po from which the hull is built are copies of like elements' compounds, so a missing competing phase is likelier than usual.", "r²SCAN+rVV10 puts Cu's and Ag's filled d levels too high, so such a compound's gap is typically 0.6 to 1.1 eV too narrow, and can close."], "caution": "Some of these results are doubtful; see the notes after them.", "structure": {"cell": {"a": 6.086, "b": 6.076, "c": 12.26}, "sites": [["Cu", "4c", 0, 0.25, 0.1509], ["In", "4c", 0, 0.25, 0.6301], ["Po", "4b", 0.25, 0.4501, 0], ["Se", "4a", 0.2302, 0, 0.25]], "relaxed_in": "r²SCAN+rVV10", "starting_structure": "a guess, made by putting other elements into another crystal's structure, with its cell estimated from like compounds, by learned potentials and a fit to DFT's volumes"}, "values": {"unscreened_plasma_energy_of_free_electrons_eV": null, "polarisation_of_plasmon_and_onset": "none, as they are those of the mean ε", "lowest_plasmon_eV": null, "interband_onset_eV": null, "reflectance_percent": {"450 nm": 30, "550 nm": 31, "633 nm": 33, "650 nm": 34}, "permittivity_at_633_nm": {"ε1": 7.2, "ε2": 8.5}, "dip_in_reflectance": {"wavelength_nm": 470, "reflectance_percent": 29}, "interband_ε2": {"0.5 eV": 4.2, "0.75 eV": 4.0, "1 eV": 4.4, "1.25 eV": 7.2, "1.5 eV": 12, "2 eV": 8.3, "3 eV": 7.2, "5 eV": 9.9}, "colour_CIELAB": {"L*": 63, "a*": 2, "b*": 2, "C*": 3}, "sunlight_absorbed_by_an_opaque_piece_percent": 65, "daylight_through_a_10_nm_film_percent": 47, "width_of_hyperbolic_range_eV": 0.0, "absorption_of_a_small_sphere_in_water_um2_per_um3": {"400 to 700 nm": 11, "700 to 1350 nm": 3.7}, "mean_interband_ε2_from_800_to_2500_nm": 6.2}, "ground_state": {"method": "r²SCAN+rVV10", "program": "dft", "energy_above_hull_meV_per_atom": 60, "magnetic_order": "none"}, "notes_on_the_results": {"notes": ["In this method it is a semimetal, whose few free carriers depend on how the Fermi level is smeared. Their plasma energy comes out about 0.2 eV (0.2 along a, 0.1 along b and 0.2 along c), which is too rough to count as a value, and the plasmon gets none either.", "Up to 8 eV, the mean ε₂ of the transitions between bands has local peaks of 12 at 1.6 eV and 10 at 5.3 eV. It is already over 1 at 0.3 eV, the lowest energy that is looked at, so no onset is given.", "At 633 nm, depending on the polarisation, it reflects 33% along a, 35% along b and 32% along c, a contrast of 3 points.", "The absorption of a small sphere of it in water has no strong, clear peak between 0.5 and 5 eV, but rises to 40 μm² per μm³ by 5 eV. The sphere's plasmon needs ε₁ near −3.5 and a small ε₂.", "From 5.38 eV to 5.49 eV, ε₁ is negative for one polarisation and positive for another. But to count as hyperbolic it has to be larger in size than ε₂ in both, and no such range is 0.05 eV wide. Within that stretch it comes nearest at 5.44 eV, where ε is 0.56 + 9.8i along a, −0.62 + 9.7i along b and −0.23 + 10i along c."]}, "run_times": {"this_property": ["r²SCAN+rVV10 single point with independent-particle optics (8 atoms, 245 k-points, 62 empty bands, k·p interpolation between the k-points): 23 min on 16 vCPUs (Intel Xeon)."]}}